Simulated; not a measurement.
{"step": "(CH3)2NNH2* → CH3N(CH2)NH2* + H*", "covered_by": "acac*, 5 in the cell, or 3.1 a nm²", "abbreviations": {"acac": "acetylacetonate, C5H7O2"}, "face": "Ir(111)", "about": "Part of a network of reactions for the thermal atomic layer deposition of Ir on itself. The slab was cut from the crystal at rev-vdW-DF2's lattice (a = 3.859 Å), and is 11.1 Å thick, with its lowest 67% of atoms held. In rev-vdW-DF2's tests of this slab with Cl, CO and an adatom, a finer k-mesh than the energies' moved an energy of adsorption by up to 0.02 eV (1.0%), a wider cell (where the site was the same) by 0.05 eV (2.3%), and more held layers by 0.06 eV (2.9%), where the percentages are of those energies' mean size.", "method": "Plane-wave PAW DFT in our DFT code. rev-vdW-DF2 made the structures and vibrations, from starts that learned potentials proposed, and r²SCAN+rVV10, optB88-vdW and RPBE are single points on those structures. optB88-vdW is close kin to rev-vdW-DF2, so their agreement shows little. RPBE has no dispersion, so it binds large fragments too weakly, to the slab and to each other. A star marks what is adsorbed. Energies are electronic, with no zero-point energy unless they say so. PET-MAD ran with D3 dispersion. The slab is Ir150, with its lowest 100 atoms held, in a cell of 1.61 nm² by 30 Å, with a dipole correction. Its k-mesh is 2×2 shifted for structures and 3×3 shifted for energies, which are extrapolated from a Gaussian smearing of 0.2 eV. Each energy had a search for lower electronic states. rev-vdW-DF2's also tested for a magnet, and the other methods have spin only where it found one. In a bond or a structure the slab's atoms are marked (s) and the layer's (l), and z is from the slab's highest atom under the layer alone. Atoms count as bonded within 1.22 times the sum of their covalent radii plus 0.1 Å, and hollows of different stacking aren't told apart. Wavenumbers are with the slab held still, so by the reduced mass the stretch of a bond to one of its atoms is too low, by up to about half where that atom is much the lighter. The layer is held still too, so the stretch of a heavy atom's bond to one of its light atoms can be several times too low. The layer's copies are spectators, and whatever the equation names is added to them. Every structure has that same count, which stay whole on the slab but are arranged anew, and its energy is taken against the layer alone, as its own search arranged it, which needn't be the lowest way. What is added can squeeze the spectators into the rest of a small cell, which can cost more than on a wide face at this coverage. Only a metal atom that is added, bare or in a complex, may bond to spectators, and not if one of its ligands is their like. Any other bond to one counts as another species, and so as another step. Whether such a layer would form, or last at a process's temperature, isn't tested here. Each reactant and product is at its lowest found, in a cell of its own with the whole layer.", "the_layer_alone_in_rev-vdW-DF2": {"copies_by_their_bonds": {"C to 1 Ir; O to 1 Ir (×2)": 3, "C to 1 Ir (×2); O to 1 Ir (×2)": 2}}, "search": "The learned potential PET-MAD began 18 scans and 40 guesses with the bonds half made, tried tops in 64 further arrangements of the spectators, and refined the lowest. DFT tried 1 of its lowest paths, and a lower one may exist. Moves between sites, of the spectators too, are taken to be faster than the step.", "known_errors": ["Against 15 barriers of small molecules on Ru, Rh, Ir and NiAl, derived from measurements (three are those of functionals that match molecular beams, one of them RPBE), the mean absolute error was 0.41 eV (46% of the mean size) in rev-vdW-DF2, 0.50 (55%) in r²SCAN+rVV10, 0.35 (39%) in optB88-vdW and 0.16 (18%) in RPBE. On average rev-vdW-DF2 put the 7 from the gas 0.56 eV (77%) too low, the 5 splittings on the surface 0.29 eV (31%) too low and the 3 recombinations 0.28 eV (22%) too high. In rev-vdW-DF2, 29 differences between them of over 0.2 eV (0.87 on average) were 58% off, and 86% had the right sign. So rev-vdW-DF2 missed our pass mark (0.2 eV and 25%, with differences under 50% off and 85% right in sign). RPBE met it. Trends between faces are barely tested. No measured case had a halogen, a precursor or a large ligand, or was on Mo or a silicide.", "That check is of clean faces. Among spectators only two values were checked, water's binding among O on Ru and CO's barrier to burning among O on Rh (with 0.44 of a layer, against the measured 0.5), and the mean absolute error was 0.18 eV (20% of the mean size) in rev-vdW-DF2, 0.33 (37%) in r²SCAN+rVV10, 0.18 (21%) in optB88-vdW and 0.27 (30%) in RPBE. These are too few for a pass.", "A lower arrangement may exist. A fragment that is no step's reactant has seldom had such a start.", "Of 161 random states and tops on covered faces, a search twice as long from another seed found one lower by over 0.1 eV for 29 (18%), by 1.12 eV at most, and only a higher one for 25. It found one for 1 of the 2 that had none.", "In 14 random cases with no spin in the narrower cells, VASP's r²SCAN+rVV10 gave the saddles' heights over their two ends within 0.008 eV of this program's on average (1.0% of their mean size), and 0.04 eV at worst."], "outcome": "The top is a saddle that was converged on DFT's forces, with a negative curvature along its mode. DFT relaxations from its two sides gave the structures before and after it. Those could stop at 0.05 eV/Å, so either may be a shelf and no true minimum.", "top_above_the_reactants_eV": {"covered": {"rev-vdW-DF2": 0.99, "r²SCAN+rVV10": 0.75, "optB88-vdW": 1.15, "RPBE": 2.35, "range": "1.60 eV, 122% of their mean size (0.40 eV without RPBE)"}, "clean": {"rev-vdW-DF2": 0.74, "r²SCAN+rVV10": 0.77, "optB88-vdW": 0.8, "RPBE": 0.68}}, "top_above_the_free_molecule_eV": {"covered": {"rev-vdW-DF2": 0.56, "r²SCAN+rVV10": 0.23, "optB88-vdW": 0.6, "RPBE": 2.57, "range": "2.34 eV, 236% of their mean size (0.37 eV without RPBE)", "signs": "agree"}, "clean": {"rev-vdW-DF2": -1.11, "r²SCAN+rVV10": -1.43, "optB88-vdW": -1.03, "RPBE": 0.22}}, "rise_of_the_top_from_the_clean_face_eV": {"rev-vdW-DF2": 1.66, "r²SCAN+rVV10": 1.66, "optB88-vdW": 1.62, "RPBE": 2.36, "range": "0.74 eV, 41% of their mean size (0.04 eV without RPBE)", "signs": "agree"}, "rates": {"about": "By transition-state theory, at kT/h over the highest in free energy of the top and the two sides, with no tunnelling, diffusion or count of equivalent paths. Where two fragments meet, a constant is per site, and is to be multiplied by both coverages. The adsorbate's atoms vibrate harmonically on a rigid slab, with imaginary modes and those under 50 cm⁻¹ raised to that, which understates the entropy of what is loosely bound. They leave out the layer's own vibrations and the entropy of its arrangements. The products apart have no energy here, so no rise to them is counted.", "°C": [200, 300, 400], "forward": {"rev-vdW-DF2_zero_point_change_to_the_top_eV": -0.06, "rev-vdW-DF2_prefactor_over_the_top_at_300_°C_per_s": "2.8e+10", "log10_rate_constant_per_s": {"rev-vdW-DF2": [0.5, 2.2, 3.4], "r²SCAN+rVV10": [3.1, 4.3, 5.2], "optB88-vdW": [-1.2, 0.8, 2.2], "RPBE": [-14.0, -9.7, -6.8], "range": [17.1, 14.0, 12.0], "range_without_RPBE": [4.3, 3.5, 3.0]}}, "from_the_gas": {"about": "Of an ideal gas that is trapped at every collision, and then either leaves or takes this step, on 15 sites a nm². It assumes a free way to where the path begins, which may be a ready hole in the layer, so the real chance may be orders of magnitude lower.", "collisions_per_site_and_s_at_10_Pa": [10000.0, 9500.0, 8700.0], "log10_chance_per_collision_if_the_way_in_is_free": {"rev-vdW-DF2": [-11.7, -10.6, -9.8], "r²SCAN+rVV10": [-8.2, -7.7, -7.3], "optB88-vdW": [-12.1, -10.9, -10.1], "RPBE": [-33.1, -28.3, -24.8], "range": [24.9, 20.6, 17.5], "range_without_RPBE": [3.9, 3.2, 2.8]}}}, "in_rev-vdW-DF2": {"apart": {"(CH3)2NNH2*": "it lies clear of the slab", "H*": "H to 1 Ir"}, "along_the_path": {"before": {"eV_against_the_top_on_the_structures_mesh": -0.58, "parting_C1–H2_Å": 1.12, "bonded": "N to 1 Ir"}, "top": {"eV_against_the_top_on_the_structures_mesh": 0.0, "parting_C1–H2_Å": 1.54, "bonded": "C to 1 Ir; H to 1 Ir; N to 1 Ir"}, "after": {"eV_against_the_top_on_the_structures_mesh": -0.53, "parting_C1–H2_Å": 2.33, "bonded": "C to 1 Ir; H to 3 Ir; N to 1 Ir"}}, "at_the_top": {"bonds_to_the_slab_Å": {"C1–Ir(s)": [2.33], "H2–Ir(s)": [1.64], "N10–Ir(s)": [2.17]}, "own_bonds_Å": {"C1–N5": 1.42, "N5–C6": 1.45, "N5–N10": 1.45}, "bader_charge_e": 0.29, "bader_charges_e": {"C1": 0.25, "N5": -0.7, "C6": 0.34, "N10": -0.66}, "work_function_eV": {"the_layer_alone": 3.24, "with_it": 2.75}, "wavenumbers_cm-1": "829i 98 167 177 230 278 318 326 395 443 457 593 696 754 804 987 1030 1099 1128 1164 1189 1258 1371 1381 1395 1421 1438 1514 1975 2783 2999 3066 3082 3176 3265 3339", "to_the_nearest_spectators_Å": ["H12–O(l) 2.00", "H11–O(l) 2.16", "H11–O(l) 2.20"], "structure_Å": "C1 0.00 0.00 2.26; H2 -0.84 -0.84 1.28; H3 0.11 -0.87 2.91; H4 0.97 0.47 2.18; N5 -0.97 0.86 2.86; C6 -2.16 0.17 3.30; H7 -2.77 -0.22 2.45; H8 -1.86 -0.66 3.94; H9 -2.77 0.86 3.89; N10 -1.25 2.03 2.06; H11 -2.14 2.44 2.40; H12 -0.48 2.69 2.25; Ir(s) -0.01 -0.34 -0.05; Ir(s) -1.36 2.00 -0.10; O(l) 1.47 2.42 1.98; O(l) -4.18 1.81 2.03; O(l) -2.89 4.46 1.96"}}, "notes": ["(CH3)2NNH2* is bound differently on the clean face (N to 1 Ir (×2)), so the two faces' values are of unlike states.", "Some of the clean face's values are from a cell of another width.", "In RPBE the reactant lies above the free molecule at this structure, so barriers and rates from that state mean little there."], "run_times": ["a search for a fragment's layers with the learned potential PET-MAD (276 atoms): 7,503 s on 16 vCPUs (AMD EPYC).", "anneals by molecular dynamics, and relaxations with a learned potential, and not DFT (220 atoms): 168 s on one shared H100.", "relaxations with a learned potential, and not DFT (220 atoms): 5 s on one shared H100.", "rev-vdW-DF2 relaxation of a slab in our DFT code, 5 runs (220 atoms): 433 to 1,259 s each on 16 vCPUs (AMD EPYC).", "a run of our DFT code that needed more memory (220 atoms): 724 s on 32 vCPUs (AMD EPYC).", "rev-vdW-DF2 single point on a slab in our DFT code, with a search for lower electronic states (220 atoms): 925 s on 60 vCPUs (Intel Xeon).", "a search for a fragment's poses with the learned potential PET-MAD (162 atoms): 706 s on 16 vCPUs (Intel Xeon).", "a search for a step's saddles with the learned potential PET-MAD, 2 runs (162 to 232 atoms): 1,643 to 2,896 s each on 16 vCPUs (AMD EPYC).", "a search for a fragment's poses among spectators with the learned potential PET-MAD (232 atoms): 1,907 s on 16 vCPUs (Intel Xeon).", "rev-vdW-DF2 search for a saddle and its ends in our DFT code, with the learned potential PET-MAD choosing the steps (232 atoms): 2,005 s on 16 vCPUs (Intel Xeon).", "rev-vdW-DF2 single point on a slab in our DFT code, with a search for lower electronic states, 2 runs (220 to 232 atoms): 988 to 3,268 s each on 32 vCPUs (AMD EPYC, Intel Xeon).", "r²SCAN+rVV10 single point on a slab in our DFT code, with a search for lower electronic states, 2 runs (220 to 232 atoms): 467 to 532 s each on 32 vCPUs (AMD EPYC).", "optB88-vdW single point on a slab in our DFT code, with a search for lower electronic states, 2 runs (220 to 232 atoms): 193 to 207 s each on 32 vCPUs (AMD EPYC, Intel Xeon).", "RPBE single point on a slab in our DFT code, with a search for lower electronic states, 2 runs (220 to 232 atoms): 128 to 156 s each on 32 vCPUs (AMD EPYC, Intel Xeon).", "rev-vdW-DF2 single point on a slab in our DFT code, with a search for lower electronic states (220 atoms): 176 s on 16 vCPUs (AMD EPYC).", "rev-vdW-DF2 force constants of an adsorbate by finite differences in our DFT code, 2 runs (232 atoms): 2,309 to 2,417 s each on 16 vCPUs (AMD EPYC)."]}